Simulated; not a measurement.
{"formula": "Ru4PdAl5", "space_group": "P4/mmm", "property": "plasma frequency and Fermi velocity", "method": {"name": "r²SCAN", "program": "The DFT code and BoltzTraP2 26.3.1", "known_error": "In our tests on 28 metals, its plasma frequencies missed the measured ones by 13% in the median and were mostly too high, most of all in the magnets Fe and FeSn, at 1.7 and 2.6 times the measured."}, "notes": ["BoltzTraP2 interpolated the bands from 2480 irreducible k-points. The sums over the Fermi surface are at 300 K, without spin–orbit coupling. The plasma frequency is Drude's, unscreened. All electrons are taken to have one mean free path λ, which isn't calculated. Correlations that make electrons heavier are left out."], "structure": {"cell": {"a": 3.003, "c": 14.886}, "sites": [["Ru", "2g", 0, 0, 0.2002], ["Ru", "2g", 0, 0, 0.4006], ["Pd", "1a", 0, 0, 0], ["Al", "1d", 0.5, 0.5, 0.5], ["Al", "2h", 0.5, 0.5, 0.109], ["Al", "2h", 0.5, 0.5, 0.3013]], "relaxed_in": "r²SCAN", "starting_structure": "a calculated one from the Alexandria database"}, "values": {"plasma_frequency_eV": 5.9, "rms_fermi_velocity_1e5_m_per_s": 5.3, "resistivity_times_mean_free_path_1e-16_ohm_m2": 9.09, "lowest_plasma_frequency_eV": 4.42, "highest_plasma_frequency_eV": 6.51, "resistivity_times_mean_free_path_along_best_axis_1e-16_ohm_m2": 7.16, "resistivity_times_mean_free_path_along_worst_axis_1e-16_ohm_m2": 19.7}, "ground_state": {"method": "r²SCAN", "program": "dft", "energy_above_hull_meV_per_atom": 24, "magnetic_order": "none"}, "notes_on_the_results": {"notes": ["The plasma frequency is 6.51 eV in the ab plane and 4.42 along c, with a root mean square of 5.90. On their own k-mesh, these sums have 0.64 states per eV and atom at the Fermi level.", "The resistivity times λ is 7.16 × 10⁻¹⁶ Ω m² in the ab plane and 19.7 along c, with a harmonic mean of 9.09."]}, "run_times": {"this_property": ["r²SCAN single point with band energies (10 atoms, 324 k-points, bands at 70 k-points): 19 s on 4 vCPUs (AMD EPYC).", "r²SCAN single point with band energies, 9 runs (10 atoms, 324 k-points): from 8 s (bands at 156 k-points) to 22 s (bands at 1,240 k-points) on 16 vCPUs (AMD EPYC), summing to 1.8 min.", "BoltzTraP2, band interpolation and Boltzmann transport, 5 runs (10 atoms, 10 bands): from 15 s (156 irreducible k-points) to 82 s (2,480 irreducible k-points) on 4 vCPUs (AMD EPYC), summing to 2.7 min.", "Together these used 40 vCPU-minutes."]}}